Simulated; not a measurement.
{"material": "amorphous SiO₂/largely crystalline HfO₂ with an oxide layer of 50% Lu and 50% Mo", "family": "dipole layers between amorphous silica and largely crystalline hafnia", "design": {"dopant": "Lu", "codopant": "Mo", "share": 50}, "added_cations_1e14_per_cm2": {"Lu": 3.63, "Mo": 3.63}, "method": "Learned potentials made this structure. NEP89 quenched the two films, and PET-MAD relaxed them, and then, with every mass set to 25 u, melted the middle of the stack at 5000 K, held it at 3200 K for 4.5 ps, cooled it to 1400 K in 9 ps and then to 100 K, and relaxed it. r²SCAN at 500 eV (PAW, Γ point, dipole correction) then relaxed it for up to 12 steps, towards 0.12 eV/Å. Atoms tagged 0 stayed where the potentials put them, and those tagged 2 moved as one body. The undoped stacks' and crystalline oxides' values were calculated beforehand in the DFT code, with the same PAW files. A threshold shift is the vacuum step of a blank, which is the same stack with a layer of HfO₂, less this stack's.", "check_against_measurements": "This method missed its check: for six elements, differences between mean shifts were 0.32 V off, where 0.25 was allowed and predicting no change gives 0.44. That supports a large change's direction, and not its size. The other quantities are unchecked. No measured shift was compared for Lu. No measured shift was compared for Mo.", "limits": "There is no silicon channel, gate metal or fixed charge, and the layer was put at the interface by hand. The potentials have no explicit long-range electrostatics. PET-MAD's energies favour large dipoles more than r²SCAN's do, so it probably exaggerates differences between layers. The slab's free faces can set its gap. The melt's height is fixed by an assumed volume for each oxide, which the added thickness mostly repeats.", "note": "This is one small glass. Its step scatters from glass to glass by 0.6 to 1.2 V, depending on the layer, so only the mean of many is a prediction. A state's shares are as the DFT code divides it among the atoms, and another division would give other shares.", "zero_of_the_shifts": "The blank only adds HfO₂ to HfO₂, which should shift nothing, yet its vacuum step lies 0.26 ± 0.05 V from that of the stack with no layer, for an unknown cause. So the zero of these shifts is unsure by about that much, and those from the blank were mostly more negative than the measured ones. This layer's mean shift is negative from the blank and positive from the stack with no layer, so the calculation doesn't show which way it moves a threshold.", "threshold_shift_of_all_cells_V": {"mean": -0.122, "standard_error": 0.081, "cells": 127, "mean_from_the_stack_with_no_layer": 0.147}, "r2SCAN": {"vacuum_step_hafnia_less_silica_eV": 0.495, "slab_gap_eV": 1.351, "highest_filled_state_shares": {"Si": 0.0, "O": 0.96, "Hf": 0.04, "Lu": 0.0, "Mo": 0.0}, "lowest_empty_state_shares": {"Si": 0.01, "O": 0.4, "Hf": 0.01, "Lu": 0.01, "Mo": 0.57}, "threshold_shift_V": -2.003, "largest_force_left_eV_per_angstrom": 0.082, "dopants": {"Lu": {"effective_coordination_number": 4.81, "oxygen_bond_angstrom": 2.191, "share_of_its_oxygens_on_Si": 0.4, "share_of_its_oxygens_on_Hf": 0.4}, "Mo": {"effective_coordination_number": 4.02, "oxygen_bond_angstrom": 1.791, "share_of_its_oxygens_on_Si": 0.18, "share_of_its_oxygens_on_Hf": 0.59}}, "Si_O_Si_bridges": 44, "oxygens_on_one_Si": 9, "O_O_bonds": 0}, "structure_from_the_learned_potentials": {"cell_angstrom": [10.5, 10.5, 30.0], "elements": "Si O O O O O O Si O Si O O Si O Si Si O O O O O O O Si O Si Si Si O Si O O Si O Si O O O Si Si O O O O O O Si Si O O O O O O Si Si O O O O O Si Si O O O O Si O Si O Si O Hf Hf O Hf Hf Hf O O Hf Hf O O Hf Hf O Hf O O O O O O O Hf O Hf Hf O O O Hf O O O O O O Hf O O Hf O O O Hf O O O Hf O O O Hf O Hf O O O O O O O Hf Hf O Hf Hf O O O O O O O O Lu O O O O Lu O Mo Lu Mo O O O O O Mo Lu O O O O Mo", "tags": "00010101010100010110011010101001110000010110100111100011001011001011111012222121222122121121212221111221221122111111122222211221112121211221211111111111111111111111111111", "positions_angstrom": [[4.192, 7.309, 6.258], [10.113, 2.678, 6.934], [5.676, 0.878, 5.136], [5.701, 2.985, 10.011], [7.445, 2.252, 6.641], [0.86, 4.466, 12.085], [2.158, 2.069, 6.412], [6.081, 8.284, 11.721], [2.629, 6.923, 6.03], [1.949, 1.818, 15.158], [1.363, 6.406, 8.358], [2.126, 6.676, 10.776], [7.486, 5.762, 8.592], [6.693, 7.176, 8.479], [5.198, 10.013, 5.955], [8.574, 0.297, 9.764], [8.448, 8.192, 6.391], [7.305, 5.119, 10.09], [7.573, 7.623, 11.568], [10.499, 6.681, 5.991], [5.989, 3.708, 5.268], [3.325, 3.277, 10.537], [0.815, 8.644, 9.79], [3.377, 1.341, 7.208], [1.64, 9.972, 12.015], [1.363, 6.176, 6.73], [2.202, 0.994, 12.086], [5.959, 2.256, 6.018], [6.099, 9.678, 12.578], [1.162, 3.162, 7.094], [6.44, 9.789, 6.976], [9.173, 5.96, 12.865], [0.932, 7.015, 9.793], [9.897, 0.087, 10.644], [8.837, 1.728, 7.238], [5.156, 6.067, 5.898], [8.263, 9.516, 8.794], [6.666, 4.734, 7.638], [5.213, 7.354, 9.096], [10.064, 4.52, 12.981], [4.788, 8.552, 5.352], [5.966, 1.963, 12.408], [4.856, 5.852, 9.787], [4.737, 2.256, 7.118], [7.402, 0.478, 10.84], [1.644, 3.34, 8.649], [6.424, 5.077, 6.044], [6.868, 0.648, 12.337], [9.916, 6.55, 10.367], [7.872, 0.647, 13.63], [9.107, 3.284, 13.221], [8.926, 6.031, 7.909], [8.643, 1.626, 8.846], [3.774, 10.405, 6.624], [4.787, 2.578, 11.382], [9.142, 7.12, 11.682], [4.245, 7.67, 7.855], [7.83, 5.786, 5.543], [5.335, 8.447, 10.285], [1.404, 4.589, 6.407], [0.226, 4.704, 14.582], [0.377, 9.417, 11.146], [8.938, 6.659, 6.398], [8.978, 0.225, 6.626], [2.471, 0.476, 16.063], [2.813, 1.052, 8.705], [10.008, 8.427, 12.128], [2.304, 2.306, 9.681], [1.388, 1.73, 10.88], [5.768, 4.584, 10.381], [5.07, 7.266, 12.553], [8.029, 9.513, 7.184], [6.538, 8.051, 19.466], [9.608, 1.421, 24.438], [4.36, 9.254, 23.337], [0.861, 7.815, 24.861], [6.109, 1.419, 24.438], [8.187, 8.337, 18.221], [9.608, 6.67, 24.436], [4.297, 9.289, 21.06], [2.61, 8.138, 23.044], [7.858, 9.257, 23.34], [2.61, 6.667, 24.434], [4.282, 4.009, 21.064], [0.856, 5.375, 24.803], [0.859, 4.004, 23.335], [9.637, 3.421, 20.552], [7.854, 5.377, 24.81], [2.496, 8.553, 20.367], [9.752, 8.199, 19.4], [7.86, 2.569, 24.864], [9.814, 4.938, 19.18], [6.109, 2.89, 23.048], [1.492, 2.487, 18.352], [7.86, 7.819, 24.864], [4.358, 7.816, 24.862], [7.858, 4.007, 23.338], [4.085, 6.7, 20.048], [6.726, 1.426, 18.144], [6.109, 9.953, 20.459], [7.884, 9.455, 21.275], [2.609, 2.887, 23.043], [4.357, 2.566, 24.862], [4.026, 9.705, 17.067], [7.854, 0.128, 24.812], [9.597, 0.168, 22.853], [0.159, 7.414, 14.806], [4.754, 7.965, 17.608], [0.862, 2.566, 24.862], [2.605, 0.163, 22.852], [2.56, 5.116, 20.774], [2.116, 5.017, 18.847], [6.598, 7.906, 14.719], [7.147, 10.096, 15.199], [2.043, 8.129, 18.478], [6.555, 5.277, 19.365], [0.94, 9.518, 21.109], [0.86, 9.254, 23.336], [9.608, 8.142, 23.049], [6.104, 0.167, 22.852], [0.856, 0.125, 24.805], [4.359, 4.005, 23.335], [2.606, 5.413, 22.851], [6.355, 1.461, 20.294], [5.183, 2.838, 18.384], [6.109, 6.667, 24.437], [6.103, 5.416, 22.85], [8.181, 4.967, 18.005], [1.46, 6.832, 20.633], [0.962, 3.973, 21.215], [4.36, 0.124, 24.808], [7.894, 3.045, 18.669], [6.11, 8.14, 23.049], [10.422, 0.04, 18.216], [9.597, 5.417, 22.851], [6.058, 3.454, 20.311], [9.6, 10.117, 20.496], [9.609, 2.892, 23.049], [2.609, 1.418, 24.435], [0.714, 6.62, 18.633], [4.359, 5.374, 24.807], [7.634, 1.268, 16.281], [7.828, 3.819, 21.242], [0.433, 1.786, 15.859], [8.367, 8.922, 16.247], [5.323, 10.396, 15.764], [4.617, 5.444, 17.652], [1.791, 6.038, 16.615], [3.367, 3.763, 17.576], [2.785, 3.079, 15.654], [5.299, 10.422, 18.454], [8.363, 4.497, 16.058], [9.809, 1.541, 20.276], [8.967, 2.629, 15.191], [2.702, 6.146, 13.796], [5.312, 6.652, 18.736], [8.473, 6.765, 15.48], [1.324, 6.131, 14.949], [3.738, 8.234, 15.259], [5.034, 4.304, 11.88], [7.881, 10.284, 18.872], [7.143, 6.68, 17.359], [9.583, 6.673, 17.319], [4.924, 7.218, 14.44], [2.828, 5.116, 11.77], [5.044, 5.649, 15.038], [1.892, 1.583, 13.571], [3.782, 1.241, 11.772], [2.649, 0.058, 18.527], [1.301, 0.899, 17.682]]}, "structure_after_r2SCAN": {"cell_angstrom": [10.5, 10.5, 30.0], "elements": "Si O O O O O O Si O Si O O Si O Si Si O O O O O O O Si O Si Si Si O Si O O Si O Si O O O Si Si O O O O O O Si Si O O O O O O Si Si O O O O O Si Si O O O O Si O Si O Si O Hf Hf O Hf Hf Hf O O Hf Hf O O Hf Hf O Hf O O O O O O O Hf O Hf Hf O O O Hf O O O O O O Hf O O Hf O O O Hf O O O Hf O O O Hf O Hf O O O O O O O Hf Hf O Hf Hf O O O O O O O O Lu O O O O Lu O Mo Lu Mo O O O O O Mo Lu O O O O Mo", "tags": "00010101010100010110011010101001110000010110100111100011001011001011111012222121222122121121212221111221221122111111122222211221112121211221211111111111111111111111111111", "positions_angstrom": [[4.192, 7.309, 6.258], [10.113, 2.678, 6.934], [5.676, 0.878, 5.136], [5.78, 2.958, 9.955], [7.445, 2.252, 6.641], [1.088, 4.602, 12.073], [2.158, 2.069, 6.412], [6.16, 8.226, 11.698], [2.629, 6.923, 6.03], [2.324, 1.724, 15.109], [1.363, 6.406, 8.358], [2.246, 6.795, 10.723], [7.486, 5.762, 8.592], [6.693, 7.176, 8.479], [5.198, 10.013, 5.955], [8.574, 0.297, 9.76], [8.448, 8.192, 6.391], [7.352, 5.112, 10.081], [7.668, 7.597, 11.519], [10.499, 6.681, 5.991], [5.989, 3.708, 5.268], [3.404, 3.288, 10.498], [0.806, 8.673, 9.743], [3.377, 1.341, 7.208], [1.693, 9.977, 11.947], [1.363, 6.176, 6.73], [2.322, 0.968, 12.013], [5.959, 2.256, 6.018], [6.139, 9.607, 12.553], [1.162, 3.162, 7.094], [6.44, 9.789, 6.976], [9.335, 5.99, 12.903], [0.994, 7.052, 9.789], [9.91, 0.118, 10.63], [8.837, 1.728, 7.238], [5.156, 6.067, 5.898], [8.263, 9.516, 8.794], [6.666, 4.734, 7.638], [5.213, 7.354, 9.096], [10.326, 4.592, 13.014], [4.788, 8.552, 5.352], [5.987, 1.9, 12.392], [4.888, 5.826, 9.793], [4.737, 2.256, 7.118], [7.377, 0.438, 10.801], [1.644, 3.34, 8.649], [6.424, 5.077, 6.044], [6.892, 0.58, 12.32], [10.016, 6.533, 10.389], [7.993, 0.555, 13.511], [9.452, 3.296, 13.251], [8.926, 6.031, 7.909], [8.643, 1.626, 8.846], [3.774, 10.405, 6.624], [4.864, 2.527, 11.313], [9.235, 7.123, 11.689], [4.245, 7.67, 7.855], [7.83, 5.786, 5.543], [5.36, 8.425, 10.29], [1.404, 4.589, 6.407], [0.492, 4.869, 14.582], [0.404, 9.451, 11.108], [8.938, 6.659, 6.398], [8.978, 0.225, 6.626], [2.823, 0.359, 15.956], [2.813, 1.052, 8.705], [10.065, 8.456, 12.108], [2.342, 2.328, 9.683], [1.442, 1.771, 10.899], [5.833, 4.548, 10.357], [5.233, 7.15, 12.524], [8.029, 9.513, 7.184], [7.031, 7.898, 19.389], [10.146, 1.144, 24.34], [4.898, 8.978, 23.239], [1.399, 7.538, 24.764], [6.646, 1.142, 24.341], [8.667, 8.208, 18.157], [10.146, 6.394, 24.339], [4.851, 9.063, 21.002], [3.148, 7.861, 22.947], [8.395, 8.98, 23.242], [3.147, 6.39, 24.336], [4.787, 3.794, 20.977], [1.393, 5.098, 24.706], [1.397, 3.727, 23.238], [10.172, 3.237, 20.44], [8.392, 5.1, 24.713], [3.044, 8.288, 20.42], [10.255, 8.03, 19.312], [8.398, 2.292, 24.766], [10.329, 4.833, 19.121], [6.647, 2.613, 22.951], [1.839, 2.402, 18.298], [8.398, 7.542, 24.767], [4.896, 7.539, 24.765], [8.395, 3.73, 23.241], [4.597, 6.508, 19.98], [7.222, 1.275, 18.124], [6.641, 9.783, 20.428], [8.419, 9.233, 21.177], [3.147, 2.61, 22.946], [4.894, 2.289, 24.765], [4.443, 9.563, 17.086], [8.392, -0.149, 24.715], [10.135, -0.109, 22.756], [0.543, 7.566, 14.752], [5.212, 7.814, 17.54], [1.399, 2.289, 24.764], [3.142, -0.114, 22.754], [3.063, 4.888, 20.679], [2.638, 4.879, 18.726], [6.897, 7.76, 14.635], [7.487, 9.99, 15.151], [2.579, 8.042, 18.516], [7.06, 5.124, 19.322], [1.461, 9.279, 21.05], [1.397, 8.977, 23.238], [10.145, 7.865, 22.951], [6.642, -0.11, 22.755], [1.393, -0.152, 24.708], [4.896, 3.728, 23.238], [3.143, 5.136, 22.754], [6.884, 1.301, 20.228], [5.704, 2.692, 18.333], [6.647, 6.391, 24.34], [6.641, 5.139, 22.753], [8.667, 4.857, 17.987], [1.949, 6.589, 20.578], [1.509, 3.715, 21.107], [4.897, -0.152, 24.71], [8.447, 2.899, 18.579], [6.648, 7.864, 22.952], [10.906, -0.143, 18.145], [10.134, 5.14, 22.754], [6.581, 3.301, 20.275], [10.147, 9.926, 20.461], [10.146, 2.615, 22.951], [3.147, 1.141, 24.338], [1.19, 6.509, 18.585], [4.896, 5.097, 24.709], [8.051, 1.12, 16.208], [8.373, 3.61, 21.148], [0.813, 1.747, 15.812], [8.709, 8.776, 16.156], [5.68, 10.264, 15.709], [5.119, 5.263, 17.591], [2.185, 6.121, 16.572], [3.863, 3.579, 17.53], [3.208, 2.958, 15.594], [5.794, 10.257, 18.394], [8.729, 4.39, 16.027], [10.32, 1.349, 20.221], [9.33, 2.561, 15.202], [2.984, 6.204, 13.72], [5.809, 6.499, 18.65], [8.841, 6.634, 15.429], [1.656, 6.259, 14.93], [4.034, 8.137, 15.264], [5.148, 4.244, 11.85], [8.383, 10.134, 18.795], [7.59, 6.545, 17.298], [10.032, 6.545, 17.231], [5.202, 7.115, 14.428], [3.05, 5.244, 11.703], [5.268, 5.529, 14.982], [2.183, 1.549, 13.514], [3.874, 1.158, 11.548], [3.145, 0.072, 18.408], [1.724, 0.814, 17.611]]}, "run_times": ["melt and quench of 2 cells with the learned potential PET-MAD, 64 runs (170 atoms): 2,502 to 6,261 s each on 4 vCPUs (AMD EPYC, Intel Xeon).", "r²SCAN relaxation, 128 runs (170 atoms): 121 to 1,230 s each on 16 vCPUs (AMD EPYC, Intel Xeon).", "HSE06 single point, 4 runs (170 atoms): 420 to 879 s each on 16 vCPUs (AMD EPYC)."]}